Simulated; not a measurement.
{"material": "amorphous Mg₀.₈Y₀.₂O₁.₁ on 4H-SiC", "family": "amorphous insulators on GaN and silicon carbide", "design": {"channel": "4H-SiC", "host": "Mg", "guest": "Y", "share": 0.2, "nitrogen": 0}, "what": "one cell of amorphous Mg₀.₈Y₀.₂O₁.₁", "formula": "Mg48Y12O66", "method": "Quenched from the melt with the learned potential PET-MAD, which also gave the vibrations, and relaxed with its cell in r²SCAN (our DFT code). The gap with vibrations is from one snapshot, so its difference from the gap at rest is noisy. A gap is at Γ. It passes over one filled level for every 20 anions, and up to as many empty ones that are spread over fewer than ten atoms. The optical permittivity is from r²SCAN in VASP.", "check_against_measurements": {"summary": "Barriers for holes were compared with 18 photoemission values from three groups, mostly of simple oxides on GaN. A change of insulator within one group's values was 0.63 eV off, against 1.03 eV for predicting no change, but among the metal oxides alone it was hardly better than predicting no change. Barriers for electrons failed the same check (1.6 eV off, no better than no change), and oxynitrides, the interface's own dipole and the other properties are unchecked.", "properties": {"barrier for holes": {"bar": "missed, with an error in a change of 0.63 eV, where 0.5 was allowed and predicting no change gives 1.03", "least_change_taken_as_resolved": "0.65 eV"}}, "failed": {"barrier for electrons": "an error in a change of 1.63 eV, against a bar of 0.50 and 1.60 for predicting no change"}}, "known_limit": "Against 12 measured cases on GaN and SiC, ten of this method's conduction edges were within about 0.8 eV, as often high as low. MgO's was about 3 eV too low, and that of an oxide of Al and Ti 1.5 eV too high. So a change in the barrier for electrons between insulators was no better than predicting none.", "caveats": ["By our own rule, a cell is partly crystallised if its cations' strongest Bragg peak is over half a perfect crystal's. Glassy ones have 0.15 to 0.4 of it, and some lie between.", "The hybrid's gaps of these glasses can miss those of real films by about 2 eV either way. Silica's is 9.9 eV against a measured 8.9 (Afanas'ev and Stesmans, 2000), and MgO's barriers on GaN are 2.3 eV for holes and 0.1 for electrons, against a measured 1.2 and 2.8 (Supardan and colleagues, 2019)."], "quench_ps": 14.4, "partly_crystallised": false, "density_g_cm3": 3.51, "optical_permittivity_zz": 3.156, "gap_ev": {"r2scan": 3.652, "hse06": 4.583, "dielectric_dependent_pbe0": 5.928, "dielectric_dependent_pbe0_with_vibrations": 5.628}, "cations": {"Mg": {"anions_around": 4.458, "median_bond_angstrom": 2.01}, "Y": {"anions_around": 6.25, "median_bond_angstrom": 2.275}}, "largest_force_left_ev_angstrom": 0.064, "structure_from_learned_potential": {"lattice_angstrom": [[11.607, 0.0, 0.0], [0.0, 11.607, 0.0], [0.0, 0.0, 11.607]], "sites_fractional": [["O", 0.0922, 0.518, 0.3784], ["Mg", 0.3079, 0.4705, 0.638], ["O", 0.4408, 0.4609, 0.7486], ["Mg", 0.7094, 0.1471, 0.5897], ["O", 0.2813, 0.3987, 0.904], ["O", 0.4442, 0.9389, 0.609], ["O", 0.6475, 0.9957, 0.743], ["O", 0.4865, 0.3009, 0.3895], ["Mg", 0.773, 0.5414, 0.5629], ["Mg", 0.1556, 0.5133, 0.2201], ["O", 0.6675, 0.5572, 0.8544], ["O", 0.2689, 0.6763, 0.8385], ["O", 0.3655, 0.8589, 0.0385], ["O", 0.2521, 0.8193, 0.4634], ["Mg", 0.9867, 0.448, 0.6149], ["O", 0.2341, 0.9157, 0.7956], ["Mg", 0.3743, 0.4224, 0.3793], ["O", 0.7377, 0.2383, 0.4456], ["Mg", 0.5603, 0.9612, 0.8839], ["Mg", 0.1972, 0.191, 0.5803], ["Mg", 0.7171, 0.0896, 0.3494], ["Mg", 0.5232, 0.7318, 0.052], ["Mg", 0.6876, 0.9211, 0.0758], ["Mg", 0.2407, 0.8106, 0.9376], ["Mg", 0.3688, 0.5483, 0.883], ["Mg", 0.6691, 0.7166, 0.8171], ["O", 0.8789, 0.0431, 0.3204], ["Mg", 0.8451, 0.5434, 0.8473], ["Mg", 0.8594, 0.1259, 0.1418], ["Mg", 0.2712, 0.1219, 0.3018], ["O", 0.4349, 0.0734, 0.8523], ["O", 0.8774, 0.8999, 0.6382], ["O", 0.8418, 0.4426, 0.7049], ["O", 0.218, 0.972, 0.2373], ["Mg", 0.9886, 0.2139, 0.6885], ["O", 0.4402, 0.9549, 0.316], ["O", 0.136, 0.2291, 0.3101], ["O", 0.9105, 0.2602, 0.2373], ["O", 0.6687, 0.637, 0.1145], ["Mg", 0.9913, 0.1631, 0.3846], ["Y", 0.8122, 0.2806, 0.8655], ["O", 0.2362, 0.6728, 0.2126], ["O", 0.6459, 0.1869, 0.2151], ["O", 0.1012, 0.8276, 0.0344], ["Mg", 0.8791, 0.9741, 0.4884], ["Mg", 0.5689, 0.8479, 0.322], ["Mg", 0.1355, 0.3603, 0.4229], ["Mg", 0.4059, 0.2283, 0.5221], ["O", 0.8434, 0.8528, 0.0942], ["Mg", 0.889, 0.7309, 0.6561], ["O", 0.6153, 0.4805, 0.5771], ["O", 0.777, 0.1452, 0.9944], ["O", 0.1214, 0.116, 0.7128], ["Y", 0.0673, 0.94, 0.6791], ["O", 0.832, 0.1635, 0.7026], ["Y", 0.3441, 0.79, 0.6914], ["O", 0.7203, 0.6953, 0.6295], ["O", 0.556, 0.2131, 0.6114], ["Y", 0.759, 0.341, 0.2919], ["Mg", 0.0554, 0.2493, 0.1641], ["O", 0.3083, 0.4302, 0.2213], ["Mg", 0.5405, 0.629, 0.597], ["Mg", 0.6182, 0.4453, 0.742], ["Mg", 0.0762, 0.9593, 0.1503], ["O", 0.1052, 0.3904, 0.0856], ["O", 0.4474, 0.5634, 0.3527], ["Y", 0.3624, 0.0441, 0.0312], ["O", 0.3396, 0.1995, 0.6862], ["Mg", 0.6066, 0.334, 0.502], ["O", 0.9401, 0.6057, 0.5375], ["O", 0.2298, 0.1549, 0.9536], ["O", 0.4818, 0.7412, 0.2204], ["O", 0.0191, 0.8468, 0.2767], ["O", 0.0048, 0.2715, 0.8509], ["O", 0.4488, 0.5783, 0.0271], ["Mg", 0.3859, 0.7005, 0.4216], ["O", 0.1401, 0.5086, 0.6603], ["O", 0.6274, 0.8242, 0.9494], ["O", 0.5189, 0.7444, 0.7266], ["Mg", 0.2683, 0.0854, 0.7926], ["Mg", 0.5314, 0.0561, 0.2171], ["Y", 0.6313, 0.863, 0.5983], ["O", 0.338, 0.6292, 0.5724], ["Mg", 0.4924, 0.0781, 0.69], ["O", 0.2958, 0.1093, 0.4668], ["O", 0.97, 0.6036, 0.1729], ["O", 0.2834, 0.3598, 0.508], ["O", 0.3839, 0.1658, 0.1823], ["Y", 0.94, 0.8297, 0.9396], ["Mg", 0.966, 0.4864, 0.0507], ["Mg", 0.0571, 0.1214, 0.9185], ["O", 0.8192, 0.4323, 0.9908], ["Mg", 0.8191, 0.6885, 0.1482], ["Mg", 0.8474, 0.881, 0.2662], ["Mg", 0.0848, 0.7312, 0.1753], ["Mg", 0.5081, 0.2961, 0.2215], ["O", 0.6142, 0.4304, 0.2097], ["O", 0.0771, 0.7482, 0.6758], ["O", 0.038, 0.287, 0.542], ["Mg", 0.619, 0.1898, 0.0294], ["Mg", 0.1316, 0.9157, 0.3812], ["Y", 0.1364, 0.6456, 0.5229], ["O", 0.8527, 0.715, 0.8266], ["Mg", 0.8164, 0.008, 0.7598], ["O", 0.0444, 0.0149, 0.4927], ["O", 0.675, 0.9504, 0.2433], ["Y", 0.4327, 0.2896, 0.8294], ["Y", 0.6212, 0.4766, 0.0195], ["O", 0.7103, 0.002, 0.4938], ["Mg", 0.3359, 0.8407, 0.2088], ["Mg", 0.1174, 0.6218, 0.787], ["O", 0.7925, 0.7245, 0.312], ["O", 0.7769, 0.4995, 0.3889], ["Y", 0.2957, 0.3188, 0.0738], ["Mg", 0.3852, 0.5888, 0.19], ["O", 0.0189, 0.1016, 0.0855], ["O", 0.9643, 0.9854, 0.8459], ["Mg", 0.3653, 0.9589, 0.4652], ["Mg", 0.112, 0.3917, 0.898], ["Mg", 0.9143, 0.5983, 0.3602], ["O", 0.4851, 0.3059, 0.0343], ["O", 0.5469, 0.7507, 0.4607], ["O", 0.5549, 0.0324, 0.0466], ["Y", 0.6279, 0.6009, 0.3031], ["O", 0.6237, 0.3136, 0.8555], ["O", 0.0217, 0.5392, 0.8969]]}, "structure_after_r2scan": {"lattice_angstrom": [[11.442, 0.009, 0.038], [0.009, 11.841, -0.236], [0.038, -0.236, 11.49]], "sites_fractional": [["O", 0.0976, 0.5002, 0.3917], ["Mg", 0.313, 0.485, 0.6275], ["O", 0.4284, 0.4652, 0.7505], ["Mg", 0.7077, 0.1502, 0.5928], ["O", 0.2751, 0.3946, 0.9098], ["O", 0.4421, 0.9406, 0.6124], ["O", 0.6407, 1.0, 0.7558], ["O", 0.5032, 0.2938, 0.3797], ["Mg", 0.7723, 0.54, 0.5668], ["Mg", 0.152, 0.5065, 0.2289], ["O", 0.6711, 0.5538, 0.8512], ["O", 0.2668, 0.6748, 0.8385], ["O", 0.3765, 0.8515, 0.0357], ["O", 0.2626, 0.8213, 0.4457], ["Mg", 0.996, 0.4497, 0.5883], ["O", 0.2397, 0.9185, 0.812], ["Mg", 0.3952, 0.4186, 0.3707], ["O", 0.747, 0.2433, 0.4555], ["Mg", 0.5445, 0.9283, 0.8786], ["Mg", 0.1809, 0.1367, 0.575], ["Mg", 0.7301, 0.0928, 0.3541], ["Mg", 0.5261, 0.724, 0.0538], ["Mg", 0.6893, 0.9172, 0.0763], ["Mg", 0.2419, 0.8055, 0.9429], ["Mg", 0.3552, 0.5461, 0.8898], ["Mg", 0.6754, 0.7099, 0.8153], ["O", 0.8952, 0.0465, 0.349], ["Mg", 0.8514, 0.5423, 0.8443], ["Mg", 0.828, 0.1536, 0.1147], ["Mg", 0.2731, 0.1195, 0.294], ["O", 0.4397, 0.0893, 0.8631], ["O", 0.8708, 0.8956, 0.641], ["O", 0.8562, 0.4406, 0.6946], ["O", 0.2204, 0.974, 0.2219], ["Mg", 0.9947, 0.2219, 0.6912], ["O", 0.4503, 0.9563, 0.3085], ["O", 0.1376, 0.2253, 0.3008], ["O", 0.9029, 0.2659, 0.2345], ["O", 0.6704, 0.6309, 0.1133], ["Mg", 0.9789, 0.19, 0.3782], ["Y", 0.8071, 0.2973, 0.8473], ["O", 0.2293, 0.6617, 0.2153], ["O", 0.6686, 0.1815, 0.2119], ["O", 0.0987, 0.8244, 0.0361], ["Mg", 0.8892, 0.9919, 0.5094], ["Mg", 0.5825, 0.8499, 0.3233], ["Mg", 0.1588, 0.3481, 0.4243], ["Mg", 0.3989, 0.227, 0.5202], ["O", 0.8467, 0.8515, 0.0998], ["Mg", 0.8889, 0.7316, 0.6526], ["O", 0.6089, 0.4835, 0.5776], ["O", 0.7644, 0.1458, 0.9522], ["O", 0.1118, 0.1099, 0.7322], ["Y", 0.0586, 0.934, 0.6971], ["O", 0.8381, 0.1611, 0.6979], ["Y", 0.3424, 0.7951, 0.6937], ["O", 0.7172, 0.6931, 0.6326], ["O", 0.5496, 0.2142, 0.614], ["Y", 0.7517, 0.3443, 0.3011], ["Mg", 0.0493, 0.2448, 0.1579], ["O", 0.3089, 0.4272, 0.2232], ["Mg", 0.5449, 0.6412, 0.594], ["Mg", 0.6, 0.4525, 0.7411], ["Mg", 0.0644, 0.9625, 0.1505], ["O", 0.0977, 0.3896, 0.0916], ["O", 0.4499, 0.565, 0.3527], ["Y", 0.3564, 0.0358, 0.0384], ["O", 0.3288, 0.1847, 0.6829], ["Mg", 0.6051, 0.3313, 0.5095], ["O", 0.941, 0.6134, 0.5322], ["O", 0.2202, 0.1502, 0.9704], ["O", 0.4826, 0.7391, 0.226], ["O", 0.0213, 0.849, 0.2809], ["O", 0.9999, 0.274, 0.8584], ["O", 0.4474, 0.574, 0.0281], ["Mg", 0.3932, 0.7068, 0.4162], ["O", 0.143, 0.5149, 0.6498], ["O", 0.6365, 0.8133, 0.953], ["O", 0.5214, 0.7643, 0.7394], ["Mg", 0.2648, 0.0862, 0.8045], ["Mg", 0.5441, 0.0573, 0.2132], ["Y", 0.6438, 0.8697, 0.605], ["O", 0.3454, 0.6404, 0.5712], ["Mg", 0.4884, 0.0793, 0.6939], ["O", 0.2987, 0.1036, 0.4566], ["O", 0.9627, 0.6074, 0.1833], ["O", 0.3066, 0.3687, 0.5031], ["O", 0.3921, 0.1631, 0.1806], ["Y", 0.9374, 0.8264, 0.9402], ["Mg", 0.9598, 0.4883, 0.0587], ["Mg", 0.047, 0.1222, 0.9184], ["O", 0.8173, 0.431, 0.9873], ["Mg", 0.816, 0.6966, 0.1512], ["Mg", 0.8509, 0.8901, 0.2766], ["Mg", 0.0842, 0.7307, 0.176], ["Mg", 0.5225, 0.2838, 0.2036], ["O", 0.6144, 0.4274, 0.205], ["O", 0.0864, 0.7495, 0.6763], ["O", 0.0458, 0.2757, 0.5354], ["Mg", 0.5904, 0.1675, 0.9592], ["Mg", 0.1372, 0.92, 0.3822], ["Y", 0.1409, 0.6476, 0.5155], ["O", 0.8615, 0.7063, 0.822], ["Mg", 0.802, 0.0375, 0.801], ["O", 0.0677, 0.0049, 0.5197], ["O", 0.6854, 0.9558, 0.245], ["Y", 0.4176, 0.2952, 0.8169], ["Y", 0.6188, 0.4709, 0.0171], ["O", 0.7096, 0.0075, 0.4983], ["Mg", 0.3441, 0.844, 0.2113], ["Mg", 0.1137, 0.6201, 0.7848], ["O", 0.7813, 0.7371, 0.3154], ["O", 0.7734, 0.5081, 0.3903], ["Y", 0.2952, 0.3114, 0.0767], ["Mg", 0.3808, 0.5847, 0.1908], ["O", 0.9949, 0.0998, 0.0846], ["O", 0.9538, 0.9822, 0.8586], ["Mg", 0.3761, 0.9577, 0.4608], ["Mg", 0.1058, 0.3931, 0.9077], ["Mg", 0.9014, 0.6136, 0.361], ["O", 0.4843, 0.2996, 0.0246], ["O", 0.552, 0.7591, 0.4639], ["O", 0.5567, 0.0224, 0.0421], ["Y", 0.6269, 0.6028, 0.3007], ["O", 0.6141, 0.3164, 0.8391], ["O", 0.0231, 0.5401, 0.9038]]}, "run_times": ["r²SCAN and HSE06 on the channel's crystal in our DFT code (8 atoms): 8 s on 16 vCPUs (Intel Xeon).", "melt, quench and vibrations of the glass with PET-MAD, 6 runs (126 atoms): 1,035 to 3,420 s each on 4 vCPUs (AMD EPYC, Intel Xeon).", "r²SCAN relaxation of the glass in our DFT code, 6 runs (126 atoms): 81 to 481 s each on 16 vCPUs (AMD EPYC, Intel Xeon).", "levels of the glass in our DFT code, once with HSE06 and twice with dielectric-dependent PBE0, 6 runs (126 atoms): 301 to 694 s each on 16 vCPUs (AMD EPYC, Intel Xeon).", "melt and quench of the insulator on the channel with PET-MAD, 10 runs (285 atoms): 640 to 1,549 s each on 16 vCPUs (AMD EPYC, Intel Xeon).", "r²SCAN relaxation of the stack in our DFT code, 10 runs (381 atoms): 188 to 906 s each on 16 vCPUs (Intel Xeon)."]}